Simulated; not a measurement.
{"formula": "LaGa3Ge", "space_group": "Cmcm", "property": "optical response and colour of a metal", "method": {"name": "r²SCAN", "program": "dft", "known_error": "In our tests on 21 metals, its reflectance near 633 nm missed the measured one by 4 percentage points in the median, but by 19 to 28 in copper, TiN and AuAl₂, and in an earlier test by 38 in VN."}, "notes": ["The spectrum is that of independent particles, without local fields or spin–orbit coupling. The free electrons' damping isn't calculated, but taken as 0.1 eV. The transitions between bands are smeared by 0.1 eV, and their lifetimes, which would smooth peaks and dips, are left out.", "A reflectance is a flat surface's at normal incidence, and the colour is that of its mirror reflection in daylight. They and ε are means over polarisations. The film is free-standing and has that mean ε, and the sunlight is AM1.5G. The sphere is far smaller than the wavelength, and a value for a range is a mean over photon energy. The dip is the lowest clear local minimum from 390 to 750 nm, and its place is only rough.", "r²SCAN misplaces the f levels of La, so the transitions from or to them are unreliable.", "The lowest plasmon is taken as the first energy at which ε₁ rises through zero with an ε₂ under 2, or under 5 if that zero is sharp. The strongest peak of energy loss can lie far higher. Over 8 eV ε₁ often grazes zero, so the plasmon can be many eV wide, and another zero could have counted. Its energy hasn't been tested against measurement."], "structure": {"cell": {"a": 6.688, "b": 9.604, "c": 6.519}, "sites": [["La", "4c", 0, 0.2337, 0.25], ["Ga", "4c", 0, 0.6306, 0.25], ["Ga", "8e", 0.2677, 0, 0], ["Ge", "4c", 0, 0.889, 0.25]], "relaxed_in": "r²SCAN", "starting_structure": "a calculated one from the Alexandria database"}, "values": {"unscreened_plasma_energy_of_free_electrons_eV": 5.61, "least_unscreened_plasma_energy_over_polarisations_eV": 3.36, "polarisation_of_plasmon_and_onset": "along a", "lowest_plasmon_eV": 13.53, "interband_onset_eV": null, "reflectance_percent": {"450 nm": 66, "550 nm": 64, "633 nm": 63, "650 nm": 63}, "permittivity_at_633_nm": {"ε1": -2.4, "ε2": 32}, "dip_in_reflectance": {"wavelength_nm": 700, "reflectance_percent": 61}, "interband_ε2": {"0.5 eV": 50, "0.75 eV": 53, "1 eV": 40, "1.25 eV": 35, "1.5 eV": 30, "2 eV": 31, "3 eV": 20, "5 eV": 6.3}, "plasmonic_quality_−ε1/ε2_at_633_nm": 0.08, "colour_CIELAB": {"L*": 84, "a*": 1, "b*": -1, "C*": 1}, "sunlight_absorbed_by_an_opaque_piece_percent": 33, "daylight_through_a_10_nm_film_percent": 14, "width_of_hyperbolic_range_eV": 0.0, "absorption_of_a_small_sphere_in_water_um2_per_um3": {"400 to 700 nm": 9.6, "700 to 1350 nm": 3.7}, "mean_interband_ε2_from_800_to_2500_nm": 41}, "ground_state": {"method": "r²SCAN", "program": "dft", "energy_above_hull_meV_per_atom": 84, "magnetic_order": "none"}, "notes_on_the_results": {"notes": ["The free electrons' plasma energy is 5.61 eV (6.5 along a, 3.4 along b and 6.4 along c). The plasmon is given for light polarised along a, where the crystal conducts best. With the transitions between bands, the lowest plasmon lies at 13.53 eV, where that polarisation's ε₁ rises through zero and ε₂, with the free electrons' part, is 0.22.", "For light polarised along a, the ε₂ of the transitions between bands is already over 1 at 0.3 eV, the lowest energy that is looked at, so no onset is given. A clear window, in which it stays under 1 just above the plasmon, is looked for only where the plasmon lies under 5 eV.", "At 633 nm, by axis, ε is −11 + 30i along a, 9.3 + 34i along b and −5.3 + 31i along c. Depending on the polarisation, it reflects 67% along a, 59% along b and 64% along c, a contrast of 9 points by the unrounded values.", "The absorption of a small sphere of it in water has no strong, clear peak between 0.5 and 5 eV, but rises to 75 μm² per μm³ by 5 eV. The sphere's plasmon needs ε₁ near −3.5 and a small ε₂.", "From 0.47 eV to 2.31 eV, ε₁ is negative for one polarisation and positive for another. But to count as hyperbolic it has to be larger in size than ε₂ in both, and no such range is 0.05 eV wide. Within that stretch it comes nearest at 1.08 eV, where ε is −38 + 43i along a, 20 + 35i along b and −26 + 41i along c."]}, "run_times": {"this_property": ["r²SCAN single point with independent-particle optics (10 atoms, 300 k-points, 150-point k-mesh for the optics, 150 bands, k·p interpolation between the k-points): 2.8 min on 4 vCPUs (Intel Xeon)."]}}